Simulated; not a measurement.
{"formula": "PdAuF6", "space_group": "P2_1/c", "property": "altermagnetism and spin splitting", "method": {"name": "r²SCAN", "program": "dft", "known_error": "Its classing of a given order agreed with a second analysis for all 137 antiferromagnets in our tests, and r²SCAN overstated the largest splitting by 40% in the one metal that we set against photoemission (Yang et al., arXiv:2405.12575)."}, "notes": ["These values belong to the calculated collinear order, which may well not be the real one, and another order would have others.", "The remaining notes are on the crystal's structure and ground state.", "With spin–orbit coupling a gap in r²SCAN is usually too narrow, so it needn't be nearer the real one than the gap without.", "r²SCAN can choose the wrong magnetic order, or give one to a crystal that really has none."], "caution": "Some of these results are doubtful; see the notes after them.", "structure": {"cell": {"a": 5.004, "b": 5.405, "c": 10.248, "beta": 125.36}, "sites": [["Pd", "2a", 0, 0, 0], ["Au", "2d", 0.5, 0, 0.5], ["F", "4e", 0.0678, 0.0529, 0.2017], ["F", "4e", 0.2451, 0.692, 0.0773], ["F", "4e", 0.4054, 0.176, 0.078]], "relaxed_in": "r²SCAN", "starting_structure": "a calculated one from the Alexandria database"}, "values": {"is_altermagnet": true, "largest_spin_moment_within_a_sphere_μB": 0.52, "wave_type": "d", "mean_splitting_in_the_top_1_eV_of_filled_states_eV": 0.012, "mean_splitting_in_the_bottom_1_eV_of_empty_states_eV": 0.027, "largest_splitting_in_those_filled_states_eV": 0.086, "is_clearly_below_other_sorts_of_order": false, "best_other_order_less_best_altermagnet_meV_per_magnetic_atom": 0.5}, "ground_state": {"method": "r²SCAN", "program": "dft", "energy_above_hull_meV_per_atom": 60, "magnetic_order": "antiferromagnetic"}, "notes_on_the_results": {"notes": ["In the calculated order, spins are parallel out to 5.00 Å, and opposed in all of the Au–Au pairs at 5.38 Å and in none at 5.40 Å. The real crystal's pattern can be another.", "It is an altermagnet, of d-wave type. No translation or inversion takes one spin's atoms to the other's, but a twofold screw rotation does. So the two spins' bands are split, with a sign that changes across two surfaces through Γ. Of the orders that were searched, the best that isn't an altermagnet lies within 1 meV per Au of it, which is too close to rank. That compares the best order of each sort on the structure and k-points of the search's rougher runs, and so leaves out what each gains by relaxing. An order that alternates from cell to cell is no altermagnet. For each of the 7 distinct ways to double the cell, the one that is most like this order was also run, with no atom moved from this order's own relaxed structure. The lowest of those, which alternates across the (001) planes, lies within 1 meV per Au of it, which is too close to rank. The energy that is given for the best other order counts the lowest of the doubled cells too.", "The splittings leave out spin–orbit coupling, and are between each band and the same band of the other spin at its k-point. A mean splitting is over a mesh of 1,009 k-points that is skewed to keep off the planes where symmetry allows no splitting. The largest splitting found in the top 1 eV of the filled states is 0.086 eV, between −0.22 and −0.13 eV from the valence top, at a point near k = (0.34, 0.25, −0.68). Bands are paired in order of energy, which understates a splitting where they cross. Here k is in the reciprocal axes of the conventional cell. Spin–orbit coupling can quench or turn the moments of Au, so the real order is unsure.", "The remaining notes are on the crystal's structure and ground state.", "Another structure of this formula, one built by analogy with a form of AgPdF₆, in space group P-1, lies 6 meV per atom below the crystal.", "Without a U, the gap in r²SCAN of a compound with moments on an open d shell can be several times too narrow."]}, "run_times": {"this_property": ["r²SCAN single point with band energies (16 atoms, 180 k-points, bands at 504 k-points, spin-polarised): 45 s on 16 vCPUs (AMD EPYC).", "r²SCAN single point, 8 runs (spin-polarised): from 16 s (16 atoms, 96 k-points) to 58 s (32 atoms, 48 k-points) on 16 vCPUs, summing to 3.7 min.", "Together these used 72 vCPU-minutes."]}}